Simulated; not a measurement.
{"formula": "YSc4Al5", "space_group": "P4/mmm", "property": "orbital make-up of the electronic states", "method": {"name": "r²SCAN, with Löwdin's projections of the states", "program": "our DFT code", "known_error": "In our tests on 61 crystals, our DFT code and VASP agreed within 0.05 eV on a centre and 1 point on a share nine times in ten, but another choice of orbitals often changes a share by 10 to 60% of itself, and typically moves a centre by 0.1 eV, or by 0.3 for an early metal's d and 0.7 for a metal's p."}, "notes": ["Our DFT code projects the states on free atoms' orbitals, made orthogonal by Löwdin's method, and our own script averages over energy, so counts and shares are approximate.", "A shell's centre is the mean energy of the middle 80% of its filled states, over all its element's atoms, and its marks are the means around their 10% and 90% points. Its count includes its share of the bonds, so a formally empty shell has one too.", "Energies are from the Fermi level, and states are counted down to −17 eV. A shell may have gaps between its marks, so its centre is a mean and needn't be a level. Weight in a distant band can pull a mark far out, and the centre too.", "Densities of states are of both spins, and are converged to about 5%, except beside narrow peaks and in dips. Those at the Fermi level are averaged over about 0.1 eV, so beside a steep edge they take in its tail.", "The rest of the states lies in shells that aren't named, such as most elements' outer s, or in no orbital, as between the atoms. Most metals' empty p shells aren't projected on, so their neighbours' counts and shares take in part of that weight.", "The d shells of Y and Sc are wide enough to take in part of the neighbours' states, so their weight in the filled states and at the Fermi level can be too high."], "structure": {"cell": {"a": 3.424, "c": 17.028}, "sites": [["Y", "1a", 0, 0, 0], ["Sc", "2g", 0, 0, 0.2098], ["Sc", "2g", 0, 0, 0.4034], ["Al", "1d", 0.5, 0.5, 0.5], ["Al", "2h", 0.5, 0.5, 0.1146], ["Al", "2h", 0.5, 0.5, 0.3067]], "relaxed_in": "r²SCAN", "starting_structure": "a calculated one from the Alexandria database"}, "values": {"filled_shells": {"Y 4d": {"electrons_per_atom": 2.3, "centre_eV": -2.18, "lower_mark_eV": -5.3, "upper_mark_eV": -0.4}, "Sc 3d": {"electrons_per_atom": 2.0, "centre_eV": -1.92, "lower_mark_eV": -4.9, "upper_mark_eV": -0.4}, "Al 3p": {"electrons_per_atom": 2.3, "centre_eV": -2.69, "lower_mark_eV": -5.8, "upper_mark_eV": -1.0}}, "states_at_the_fermi_level_per_eV_per_atom": 0.38, "mean_states_per_eV_per_atom_in_ranges_from_the_fermi_level": {"−1.5 to 0 eV": 0.47, "−0.3 to 0 eV": 0.33, "0 to 0.3 eV": 0.47, "0 to 1.5 eV": 1.06}, "shares_at_the_fermi_level_percent": {"Sc 3d": 58, "Al 3p": 16, "Y 4d": 12, "the rest": 14}, "states_at_the_fermi_level_per_eV_per_atom_of_its_element": {"Y 4d": 0.45, "Sc 3d": 0.55, "Al 3p": 0.12}}, "ground_state": {"method": "r²SCAN", "program": "our DFT code", "energy_above_hull_meV_per_atom": 21, "magnetic_order": "none"}, "notes_on_the_results": {"notes": ["Within 1.5 eV of the Fermi level the density of states, per eV and atom and averaged over about 0.1 eV, is highest (1.46) at the upper end of that range. Within 1.5 eV of the Fermi level it is lowest (0.32) at −0.15 eV."]}, "run_times": {"this_property": ["Our DFT code, r²SCAN single point with density of states (10 atoms, 300 k-points, 1,444-point k-mesh for the density of states): 14 s on 16 vCPUs (AMD EPYC)."]}}